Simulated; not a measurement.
{"formula": "C10H20Br2GeS4", "space_group": "P2/c", "property": "refractive index and optical absorption", "method": {"name": "r²SCAN+rVV10 by independent particles, moved to HSE06's gap, without excitons, local fields, phonons or spin–orbit coupling", "program": "dft", "known_error": "In our tests on 54 crystals with direct gaps over 1.2 eV, it missed the refractive index measured below the gap by 3% on average, while Abbe numbers were about a quarter too high, and absorption near the edge was often only half the measured."}, "notes": ["Local fields would lower the index and the absorption most for light polarised perpendicular to its chains.", "The onsets share the error of HSE06's gap. In our tests on 150 semiconductors to which it gave 1 to 4 eV, HSE06 missed the measured gap by 0.3 eV on average, and was up to about 1 eV too narrow in ionic ones.", "The remaining notes are on the crystal's structure and ground state.", "The gap in r²SCAN+rVV10 is typically 20 to 30% too narrow, by our tests."], "structure": {"cell": {"a": 10.155, "b": 4.882, "c": 18.082, "beta": 112.23}, "sites": [["Ge", "2e", 0, 0.2215, 0.25], ["C", "4g", 0.21, 0.1214, 0.4898], ["C", "4g", 0.2109, 0.0887, 0.0525], ["C", "4g", 0.2642, 0.0019, 0.4291], ["C", "4g", 0.3561, 0.0622, 0.3036], ["C", "4g", 0.5057, 0.0339, 0.8537], ["H", "4g", 0.1008, 0.1951, 0.4599], ["H", "4g", 0.1381, 0.2574, 0.0247], ["H", "4g", 0.1957, 0.1644, 0.8952], ["H", "4g", 0.1754, 0.0056, 0.5966], ["H", "4g", 0.2879, 0.1142, 0.7774], ["H", "4g", 0.2744, 0.2993, 0.5187], ["H", "4g", 0.3712, 0.0803, 0.9597], ["H", "4g", 0.355, 0.197, 0.255], ["H", "4g", 0.4516, 0.1505, 0.6839], ["H", "4g", 0.505, 0.1724, 0.901], ["S", "4g", 0.2733, 0.2615, 0.3594], ["S", "4g", 0.3803, 0.2577, 0.104], ["Br", "4g", 0.0745, 0.4487, 0.6686]], "relaxed_in": "r²SCAN+rVV10", "starting_structure": "a measured one from the Crystallography Open Database"}, "values": {"refractive_index_at_long_wavelengths": 1.86, "electronic_permittivity": 3.45, "refractive_index_at_589_nm": 1.9, "refractive_index_at_589_nm_by_polarisation": {"along b": 1.85, "at 11° from c": 1.88, "at 33° from a": 1.98}, "birefringence_at_long_wavelengths": 0.106, "birefringence_at_589_nm": 0.134, "abbe_number": 24, "onset_of_direct_absorption_at_1_per_μm_eV": 4.23, "onset_above_band_gap_eV": 0.55, "onset_of_direct_absorption_at_10_per_μm_eV": 4.39, "direct_absorption_at_589_nm_per_μm": 0, "efficiency_of_an_ideal_solar_cell_0.5_μm_thick_by_direct_absorption_percent": 0.0}, "ground_state": {"method": "r²SCAN+rVV10", "program": "dft", "energy_above_hull_meV_per_atom": 71, "magnetic_order": "none"}, "notes_on_the_results": {"notes": ["Every transition is moved up by 0.78 eV, which makes the least direct gap 4.06 eV, as in HSE06. The band gap in HSE06 is 3.68 eV, and without phonons nothing is absorbed between the two.", "The transition across r²SCAN+rVV10's least direct gap, at Γ, is weak: its Kane energy 2|p|²/m is 0.11 eV, as a mean over polarisations. The first transition at that point whose mean Kane energy is 1 eV or more lies 0.91 eV higher.", "Some polarisation reaches 1 per μm at 4.16 eV, and each has done so by 4.27 eV. But they don't all reach it at once until 4.42 eV.", "Up to 11 eV, the mean ε₂, smoothed, has peaks of 2.3 at 4.8 eV, 2.7 at 6.3 eV, 3.2 at 7.8 eV and 4.2 at 10.6 eV."]}, "run_times": {"this_property": ["HSE06 single point with band energies (74 atoms, 15 k-points, bands at 8 k-points): 60 s on 32 vCPUs (AMD EPYC).", "r²SCAN+rVV10 single point with independent-particle optics, 2 runs (74 atoms, 24 k-points): 32 s (1 k-point for the optics, 107 empty bands) and 10 min (191 empty bands) on 16 vCPUs (AMD EPYC).", "Together these used 3.5 vCPU-hours."]}}